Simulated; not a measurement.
{"formula": "Y5Te", "space_group": "Cm", "property": "Bader charges", "method": {"name": "r²SCAN, with Bader's analysis of the density", "program": "our DFT code", "known_error": "In our tests on over 100 crystals, our DFT code's and VASP's mean charges of an element differed by 0.01 e in the median, and by about 0.3 e at most, in perchlorates, where our DFT code's match a calculation with all the electrons."}, "notes": ["Sites are numbered by element in the order of the structure's list, and are given only where an element's atoms differ by 0.05 e or more.", "A Bader charge is not an oxidation state: in a salt it's usually smaller, and in an alloy it also counts how the atoms share the space.", "Our own script averages the atoms' charges, and gives any maximum of the density on a bond between two like atoms of a non-metal or metalloid to those atoms.", "Electrons between the atoms, as in an electride, count as an atom's unless the density has a maximum there.", "The values leave out spin–orbit coupling.", "The remaining notes are on the crystal's structure and ground state.", "r²SCAN can give a metal moments that are too large, or that the real one lacks, and can choose the wrong order."], "caution": "The crystal's structure or ground state is in some doubt; see the notes after the results.", "values": {"mean_charges_e": {"Y": 0.35, "Te": -1.75}, "charges_of_unlike_sites_e": {"Y1": 0.93, "Y2": 0.03, "Y3": 0.49, "Y4": -0.15, "Y5": 0.44}, "mean_basin_volumes_Å3": {"Y": 31.0, "Te": 38.8}}, "structure": {"cell": {"a": 11.93, "b": 3.825, "c": 8.669, "beta": 101.34}, "sites": [["Y", "2a", 0, 0, 0], ["Y", "2a", -0.0466, 0, 0.5857], ["Y", "2a", 0.2501, 0, 0.7482], ["Y", "2a", 0.3538, 0, 0.258], ["Y", "2a", 0.6402, 0, 0.3698], ["Te", "2a", 0.7132, 0, 1.0194]], "relaxed_in": "r²SCAN", "starting_structure": "a calculated one from the Alexandria database"}, "ground_state": {"method": "r²SCAN", "program": "our DFT code", "energy_above_hull_meV_per_atom": 116, "magnetic_order": "ferrimagnetic"}, "notes_on_the_results": {"notes": ["The remaining notes are on the crystal's structure and ground state.", "The crystal's relaxation moved far from the starting structure."]}, "run_times": {"this_property": ["Our DFT code, r²SCAN single point with Bader charges (6 atoms, 600 k-points, spin-polarised): 3.1 min on 16 vCPUs (AMD EPYC)."]}}